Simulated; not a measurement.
{"formula": "Ti8RhBi2", "space_group": "C2/m", "property": "altermagnetism and spin splitting", "method": {"name": "r²SCAN", "program": "dft", "known_error": "Its classing of a given order agreed with a second analysis for all 137 antiferromagnets in our tests, so it is as sure as the calculated order and structure."}, "notes": ["The values leave out spin–orbit coupling.", "The remaining notes are on the crystal's structure and ground state.", "r²SCAN can give a metal moments that are too large, or that the real one lacks, and can choose the wrong order."], "caution": "The crystal's structure or ground state is in some doubt; see the notes after the results.", "values": {"is_altermagnet": false, "largest_spin_moment_within_a_sphere_μB": 0.74}, "structure": {"cell": {"a": 15.376, "b": 4.776, "c": 5.41, "beta": 94.79}, "sites": [["Ti", "4i", 0.0829, 0, 0.5568], ["Ti", "4i", 0.1515, 0, 0.1146], ["Ti", "4i", 0.2672, 0, 0.6537], ["Ti", "4i", 0.4572, 0, 0.7283], ["Rh", "2a", 0, 0, 0], ["Bi", "4i", 0.3449, 0, 0.1913]], "relaxed_in": "r²SCAN", "starting_structure": "a calculated one from the Alexandria database"}, "ground_state": {"method": "r²SCAN", "program": "dft", "energy_above_hull_meV_per_atom": 92, "magnetic_order": "antiferromagnetic", "kind_of_order_is_decided_in_this_method": false}, "notes_on_the_results": {"notes": ["In the calculated order, spins are parallel out to 2.57 Å, and opposed in all of the Ti1–Ti3 pairs at 2.84 Å and in none of the Ti3–Ti3 pairs at 2.93 Å. That leaves out the Ti atoms with smaller moments. An element's sites are numbered as they come in the structure. The real crystal's pattern can be another.", "It isn't an altermagnet, since a translation takes one spin's atoms to the other's, which makes the two spins' bands the same at every k-point. None of the orders that were searched is one.", "The remaining notes are on the crystal's structure and ground state.", "The magnetic order is undecided, since the lowest states are too close to rank with confidence."]}}